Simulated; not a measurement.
{"material": "amorphous SiO₂/largely crystalline HfO₂ with an oxide layer of Dy, at 3.6×10¹⁴ cations/cm²", "family": "thinner and thicker dipole layers between amorphous silica and largely crystalline hafnia", "design": {"dopant": "Dy", "codopant": null, "share": 50, "cations": 4}, "added_cations_1e14_per_cm2": {"Dy": 3.63}, "method": "Learned potentials made this structure. NEP89 quenched the two films, and PET-MAD relaxed them, and then, with every mass set to 25 u, melted the middle of the stack at 5000 K, held it at 3200 K for 4.5 ps, cooled it to 1400 K in 9 ps and then to 100 K, and relaxed it. r²SCAN in our DFT code at 500 eV (PAW, Γ point, dipole correction) then relaxed it for up to 12 steps, towards 0.12 eV/Å. Atoms tagged 0 stayed where the potentials put them, and those tagged 2 moved as one body. The undoped stacks' and crystalline oxides' values were calculated beforehand in our DFT code, with the same PAW files. A threshold shift is the vacuum step of a blank, which is the same stack with a layer of HfO₂, less this stack's. The learned potential is poor for open 4f shells, so it melted Y in place of Dy, and only the DFT relaxation tells the two apart. There Dy is trivalent, with its 4f electrons held in the core, so their levels are left out of the gap. The blank's layer has as many cations as this one. What HSE06 adds to the blank is taken from a blank with eight. No cell was tested for whether bonds still join the silica to the hafnia.", "check_against_measurements": "At this dose the method failed its check. With La, Al and Y, mean shifts from the blank were 0.165 V off, where predicting no shift gives 0.166, though the three came out in the measured order. From the stack with no layer, which wasn't the check's zero, they were 0.05 V off. The measured values were interpolated or scaled from other doses, and the other elements and quantities are unchecked at this one. Measured with Dy alone, in other stacks: about −0.25 V from a 1 nm cap, of which an unknown share reached the interface (Van Elshocht et al., Journal of Vacuum Science and Technology B 27, 209, 2009).", "limits": "There is no silicon channel, gate metal or fixed charge, and the layer was put at the interface by hand. The potentials have no explicit long-range electrostatics. PET-MAD's energies favour large dipoles more than r²SCAN's do, so it probably exaggerates differences between layers. The slab's free faces can set its gap. The melt's height is fixed by an assumed volume for each oxide, which the added thickness mostly repeats.", "note": "This is one small glass. Its step scatters from glass to glass by 0.6 to 1.2 V, depending on the layer, so only the mean of many is a prediction. A state's shares are as our DFT code divides it among the atoms, and another division would give other shares.", "caution": "Some of these results are doubtful; see the notes after them.", "zero_of_the_shifts": "The blank only adds HfO₂ to HfO₂, which should shift nothing, yet its vacuum step lies 0.21 ± 0.05 V from that of the stack with no layer, for an unknown cause. So the zero of these shifts is unsure by about that much, and those from the blank were mostly more negative than the measured ones. This layer's mean shift is negative from the blank and positive from the stack with no layer, so the calculation doesn't show which way it moves a threshold.", "threshold_shift_of_all_cells_V": {"mean": -0.096, "standard_error": 0.072, "cells": 127, "mean_from_the_stack_with_no_layer": 0.116}, "r2SCAN": {"vacuum_step_hafnia_less_silica_eV": -1.461, "slab_gap_eV": 3.876, "highest_filled_state_shares": {"O": 0.96, "Si": 0.0, "Hf": 0.04, "Dy": 0.0}, "lowest_empty_state_shares": {"O": 0.48, "Si": 0.01, "Hf": 0.49, "Dy": 0.03}, "threshold_shift_V": -0.357, "largest_force_left_eV_per_angstrom": 0.099, "dopants": {"Dy": {"effective_coordination_number": 4.8, "oxygen_bond_angstrom": 2.242, "share_of_its_oxygens_on_Si": 0.47, "share_of_its_oxygens_on_Hf": 0.76}}, "Si_O_Si_bridges": 43, "oxygens_on_one_Si": 10, "O_O_bonds": 0}, "structure_from_the_learned_potentials": {"cell_angstrom": [10.5, 10.5, 28.0], "elements": "O O O Si O O Si Si O O O O O O Si O O Si Si O O O Si O O Si Si Si Si O O O Si Si O O O O O O O O O Si O Si O O O O O O Si Si Si O Si O Si O Si O O Si O Si Si O O O O O O O Hf Hf O O O Hf O O O Hf O Hf Hf O O O O Hf O Hf O O Hf O Hf O Hf O O Hf O Hf O O O O O O Hf O O O O Hf Hf Hf O O O O O Hf O Hf O O O Hf Hf Hf O O Hf O Hf O O O O O O Dy O O Dy O Dy Dy O O", "tags": "0101010001001100011110011111000000101000011100110011001110000000111100112121111221111222211111112111122221221222211122112221111212112112212211211111111111", "positions_angstrom": [[1.491, 1.993, 8.91], [2.782, 3.618, 10.683], [9.067, 2.102, 5.405], [7.351, 8.533, 14.13], [9.126, 8.83, 7.562], [8.937, 0.418, 17.358], [10.117, 4.784, 8.286], [3.852, 3.66, 6.574], [1.049, 8.034, 7.629], [6.64, 9.274, 12.793], [8.272, 7.332, 5.562], [5.706, 0.946, 8.132], [7.7, 2.07, 9.843], [0.214, 10.157, 9.06], [5.2, 6.271, 7.188], [8.322, 10.027, 5.367], [3.523, 3.583, 8.134], [0.929, 0.814, 9.9], [1.981, 1.817, 14.451], [0.746, 4.468, 12.107], [8.616, 8.645, 11.45], [2.605, 4.09, 5.661], [10.39, 8.672, 8.565], [2.096, 0.12, 10.82], [9.069, 6.033, 11.58], [8.737, 1.951, 11.087], [7.553, 9.832, 11.506], [9.799, 4.603, 11.415], [1.323, 4.971, 6.036], [8.034, 4.657, 5.758], [4.728, 7.453, 6.182], [4.507, 6.543, 8.636], [7.152, 0.854, 8.883], [3.943, 8.838, 6.478], [2.777, 7.284, 10.457], [4.949, 4.838, 6.484], [10.099, 4.514, 9.838], [9.481, 3.463, 7.582], [6.614, 1.457, 5.686], [8.233, 0.871, 7.664], [0.058, 4.29, 5.296], [7.08, 10.097, 9.963], [5.2, 3.659, 18.845], [3.787, 7.916, 9.374], [1.112, 4.947, 7.664], [1.286, 8.006, 6.016], [10.268, 1.542, 10.775], [3.895, 1.445, 9.671], [4.82, 10.1, 6.051], [6.773, 6.34, 7.449], [8.799, 3.385, 11.869], [10.292, 7.668, 9.84], [9.26, 3.594, 5.965], [5.319, 1.043, 6.541], [2.935, 2.693, 9.335], [3.035, 4.975, 13.114], [3.777, 0.188, 10.714], [9.29, 6.03, 7.647], [9.034, 8.709, 5.938], [0.013, 8.662, 5.288], [8.076, 6.075, 6.565], [2.578, 8.879, 5.628], [1.52, 6.485, 5.539], [8.101, 0.973, 6.041], [3.005, 8.872, 16.865], [2.246, 3.848, 12.187], [9.724, 7.504, 11.343], [0.271, 7.63, 12.588], [3.565, 8.89, 8.057], [4.25, 2.17, 6.145], [4.372, 9.202, 10.312], [8.181, 0.742, 12.035], [6.803, 5.453, 22.005], [9.923, 5.274, 14.287], [4.091, 5.69, 22.105], [4.306, 8.77, 18.445], [6.317, 8.787, 15.343], [5.003, 2.944, 14.36], [0.247, 8.814, 16.404], [4.207, 1.788, 22.145], [8.115, 0.339, 22.147], [10.478, 6.147, 16.558], [10.092, 3.907, 17.818], [9.716, 9.235, 18.247], [0.808, 0.669, 14.567], [6.872, 7.381, 21.319], [1.308, 3.646, 20.536], [5.169, 7.403, 22.538], [10.388, 3.57, 22.124], [6.862, 2.409, 17.052], [0.203, 7.343, 18.785], [0.032, 4.201, 15.834], [7.835, 4.019, 19.099], [2.092, 9.508, 15.158], [8.085, 1.407, 19.743], [9.179, 2.754, 15.711], [9.465, 9.161, 21.94], [2.846, 7.034, 18.904], [1.611, 7.243, 17.211], [7.882, 5.196, 16.669], [8.677, 2.448, 18.067], [7.931, 8.139, 22.712], [8.218, 6.263, 20.174], [9.081, 5.19, 21.699], [5.598, 2.037, 20.712], [3.839, 5.165, 18.299], [2.621, 2.197, 21.063], [4.801, 5.477, 20.29], [0.791, 10.231, 18.788], [2.236, 5.103, 21.542], [2.885, 0.079, 22.304], [8.39, 9.094, 20.23], [6.293, 3.959, 20.557], [1.714, 3.214, 15.263], [3.248, 9.559, 19.988], [2.319, 4.218, 18.931], [10.164, 6.85, 22.185], [4.08, 9.017, 21.774], [3.856, 4.404, 15.054], [6.745, 6.849, 16.368], [4.538, 3.738, 22.619], [5.399, 0.098, 22.265], [7.926, 3.377, 21.603], [3.19, 0.905, 15.102], [5.513, 5.404, 15.401], [9.088, 5.75, 18.364], [3.237, 9.078, 13.653], [9.292, 1.882, 21.482], [2.838, 5.723, 16.539], [0.113, 0.433, 22.092], [5.132, 0.129, 18.254], [5.085, 2.093, 17.729], [6.735, 0.197, 20.639], [10.012, 7.206, 14.706], [8.287, 7.604, 17.549], [2.784, 7.431, 22.0], [1.594, 0.301, 20.571], [8.893, 9.08, 14.286], [1.2, 6.908, 20.793], [5.705, 8.852, 20.371], [0.172, 2.0, 19.964], [10.443, 5.209, 20.132], [0.742, 8.877, 20.908], [7.147, 1.312, 14.537], [2.236, 2.393, 12.948], [7.05, 3.499, 15.102], [1.556, 7.485, 14.817], [3.918, 3.356, 16.792], [2.493, 7.319, 12.588], [5.323, 7.103, 17.815], [9.05, 0.594, 15.183], [5.174, 0.57, 13.962], [4.582, 0.671, 11.999], [7.75, 6.96, 14.379]]}, "structure_after_r2SCAN": {"cell_angstrom": [10.5, 10.5, 28.0], "elements": "O O O Si O O Si Si O O O O O O Si O O Si Si O O O Si O O Si Si Si Si O O O Si Si O O O O O O O O O Si O Si O O O O O O Si Si Si O Si O Si O Si O O Si O Si Si O O O O O O O Hf Hf O O O Hf O O O Hf O Hf Hf O O O O Hf O Hf O O Hf O Hf O Hf O O Hf O Hf O O O O O O Hf O O O O Hf Hf Hf O O O O O Hf O Hf O O O Hf Hf Hf O O Hf O Hf O O O O O O Dy O O Dy O Dy Dy O O", "tags": "0101010001001100011110011111000000101000011100110011001110000000111100112121111221111222211111112111122221221222211122112221111212112112212211211111111111", "positions_angstrom": [[1.491, 1.993, 8.91], [2.733, 3.708, 10.603], [9.067, 2.102, 5.405], [7.116, 8.688, 14.033], [9.126, 8.83, 7.562], [8.665, 0.61, 17.123], [10.117, 4.784, 8.286], [3.852, 3.66, 6.574], [1.049, 8.034, 7.629], [6.446, 9.394, 12.69], [8.272, 7.332, 5.562], [5.706, 0.946, 8.132], [7.703, 2.062, 9.844], [0.199, 10.154, 9.076], [5.2, 6.271, 7.188], [8.322, 10.027, 5.367], [3.523, 3.583, 8.134], [0.926, 0.819, 9.896], [1.807, 1.964, 14.312], [0.669, 4.565, 12.088], [8.346, 8.524, 11.371], [2.605, 4.09, 5.661], [10.39, 8.672, 8.565], [2.083, 0.12, 10.812], [8.908, 5.99, 11.475], [8.746, 1.921, 11.079], [7.445, 9.833, 11.452], [9.718, 4.601, 11.39], [1.323, 4.971, 6.036], [8.034, 4.657, 5.758], [4.728, 7.453, 6.182], [4.507, 6.543, 8.636], [7.152, 0.854, 8.883], [3.943, 8.838, 6.478], [2.687, 7.314, 10.39], [4.949, 4.838, 6.484], [10.08, 4.479, 9.829], [9.481, 3.463, 7.582], [6.614, 1.457, 5.686], [8.233, 0.871, 7.664], [0.058, 4.29, 5.296], [7.01, 10.104, 9.918], [5.0, 3.928, 18.569], [3.764, 7.914, 9.365], [1.112, 4.947, 7.664], [1.286, 8.006, 6.016], [10.286, 1.559, 10.782], [3.876, 1.457, 9.66], [4.82, 10.1, 6.051], [6.773, 6.34, 7.449], [8.782, 3.347, 11.876], [10.205, 7.666, 9.818], [9.26, 3.594, 5.965], [5.319, 1.043, 6.541], [2.92, 2.704, 9.322], [2.949, 5.111, 12.98], [3.755, 0.194, 10.7], [9.29, 6.03, 7.647], [9.034, 8.709, 5.938], [0.013, 8.662, 5.288], [8.076, 6.075, 6.565], [2.578, 8.879, 5.628], [1.52, 6.485, 5.539], [8.101, 0.973, 6.041], [2.754, 9.079, 16.672], [2.175, 3.956, 12.086], [9.525, 7.473, 11.263], [0.05, 7.686, 12.502], [3.565, 8.89, 8.057], [4.25, 2.17, 6.145], [4.346, 9.199, 10.316], [8.221, 0.668, 11.982], [6.488, 5.693, 21.774], [9.626, 5.421, 14.147], [3.776, 5.93, 21.874], [4.039, 9.007, 18.25], [6.064, 9.001, 15.217], [4.787, 3.038, 14.371], [0.001, 9.014, 16.222], [3.893, 2.027, 21.914], [7.8, 0.578, 21.916], [10.236, 6.323, 16.391], [9.858, 4.111, 17.63], [9.437, 9.45, 18.038], [0.598, 0.858, 14.357], [6.558, 7.62, 21.088], [0.994, 3.886, 20.305], [4.855, 7.643, 22.307], [10.074, 3.81, 21.894], [6.619, 2.622, 16.821], [-0.062, 7.57, 18.583], [-0.169, 4.376, 15.672], [7.602, 4.223, 18.893], [1.835, 9.677, 14.979], [7.769, 1.628, 19.513], [8.97, 2.948, 15.552], [9.151, 9.4, 21.71], [2.586, 7.287, 18.7], [1.366, 7.447, 17.016], [7.618, 5.382, 16.494], [8.436, 2.654, 17.862], [7.617, 8.378, 22.481], [7.903, 6.503, 19.943], [8.766, 5.43, 21.468], [5.284, 2.276, 20.481], [3.578, 5.395, 18.096], [2.307, 2.436, 20.832], [4.487, 5.717, 20.06], [0.5, 10.481, 18.557], [1.922, 5.342, 21.311], [2.571, 0.319, 22.074], [8.076, 9.334, 19.999], [5.978, 4.198, 20.326], [1.492, 3.38, 15.058], [2.942, 9.816, 19.753], [2.021, 4.52, 18.738], [9.85, 7.09, 21.954], [3.766, 9.257, 21.544], [3.634, 4.552, 14.937], [6.469, 7.027, 16.219], [4.224, 3.977, 22.389], [5.084, 0.338, 22.034], [7.611, 3.617, 21.372], [2.97, 1.044, 15.015], [5.268, 5.568, 15.264], [8.824, 5.946, 18.163], [3.004, 9.197, 13.508], [8.978, 2.122, 21.251], [2.588, 5.932, 16.316], [-0.201, 0.672, 21.861], [4.878, 0.38, 18.069], [4.84, 2.33, 17.486], [6.42, 0.437, 20.408], [9.75, 7.359, 14.581], [8.037, 7.805, 17.32], [2.47, 7.67, 21.77], [1.28, 0.54, 20.34], [8.657, 9.218, 14.187], [0.886, 7.147, 20.562], [5.391, 9.091, 20.141], [-0.161, 2.246, 19.721], [10.131, 5.446, 19.911], [0.428, 9.116, 20.677], [6.994, 1.543, 14.278], [2.195, 2.498, 12.826], [6.873, 3.716, 14.901], [1.298, 7.649, 14.688], [3.547, 3.56, 16.685], [2.286, 7.414, 12.511], [5.039, 7.307, 17.636], [8.853, 0.796, 14.962], [5.02, 0.706, 13.944], [4.557, 0.732, 11.958], [7.463, 7.111, 14.245]]}, "notes_on_the_results": {"known_limit": "Where our DFT code holds a lanthanide's 4f shell in the core, it uses pslibrary's PAW files with an added f projector. That projector was set by agreement with VASP, so a repeat in VASP isn't wholly independent. "}, "run_times": ["melt and quench of 2 cells with the learned potential PET-MAD, 64 runs (154 atoms): 2,453 to 8,651 s each on 4 vCPUs (AMD EPYC, Intel Xeon).", "r²SCAN relaxation in our DFT code, 128 runs (154 atoms): 119 to 1,497 s each on 16 vCPUs (AMD EPYC, Intel Xeon).", "HSE06 single point in our DFT code, 4 runs (154 atoms): 420 to 805 s each on 16 vCPUs (AMD EPYC, Intel Xeon)."]}